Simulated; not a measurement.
{"material": "amorphous Si₀.₇La₀.₃O₁.₈₅ on 4H-SiC", "family": "amorphous insulators on GaN and silicon carbide", "design": {"channel": "4H-SiC", "host": "Si", "guest": "La", "share": 0.3, "nitrogen": 0}, "what": "one periodic stack of amorphous Si₀.₇La₀.₃O₁.₈₅ and 4H-SiC(0001), with two interfaces", "formula": "La10C120H24O75Si144", "method": "Quenched from the melt with the learned potential PET-MAD, and partly relaxed in r²SCAN with the channel's inner planes held. The barriers use this stack's line-up, HSE06 edges for the channel, and dielectric-dependent PBE0 edges for the vibrating glass. The channel is two mirrored halves, whose backs are capped with hydrogen and face each other across a gap.", "check_against_measurements": {"summary": "Barriers for holes were compared with 18 photoemission values from three groups, mostly of simple oxides on GaN. A change of insulator within one group's values was 0.63 eV off, against 1.03 eV for predicting no change, but among the metal oxides alone it was hardly better than predicting no change. Barriers for electrons failed the same check (1.6 eV off, no better than no change), and oxynitrides, the interface's own dipole and the other properties are unchecked.", "properties": {"barrier for holes": {"bar": "missed, with an error in a change of 0.63 eV, where 0.5 was allowed and predicting no change gives 1.03", "least_change_taken_as_resolved": "0.65 eV"}}, "failed": {"barrier for electrons": "an error in a change of 1.63 eV, against a bar of 0.50 and 1.60 for predicting no change"}}, "known_limit": "Against 12 measured cases on GaN and SiC, ten of this method's conduction edges were within about 0.8 eV, as often high as low. MgO's was about 3 eV too low, and that of an oxide of Al and Ti 1.5 eV too high. So a change in the barrier for electrons between insulators was no better than predicting none.", "caveats": ["By our own rule, a cell is partly crystallised if its cations' strongest Bragg peak is over half a perfect crystal's. Glassy ones have 0.15 to 0.4 of it, and some lie between.", "The hybrid's gaps of these glasses can miss those of real films by about 2 eV either way. Silica's is 9.9 eV against a measured 8.9 (Afanas'ev and Stesmans, 2000), and MgO's barriers on GaN are 2.3 eV for holes and 0.1 for electrons, against a measured 1.2 and 2.8 (Supardan and colleagues, 2019)."], "against_photoemission": "This very pair wasn't compared. In the check's SiO₂ on 4H-SiC, the insulator's conduction edge over the channel's valence edge is 0.13 eV above one group's measured value, and the barrier for holes is 0.88 eV above one group's measured value. This design may miss by another amount.", "quench_ps": 13.8, "partly_crystallised": false, "strongest_bragg_peak_of_the_cations": 0.213, "barriers_ev": {"electrons": 3.129, "holes": 1.638}, "r2scan_gap_at_one_k_point_ev": 2.964, "largest_force_left_ev_angstrom": 0.111, "structure_from_learned_potential": {"lattice_angstrom": [[9.228, 5.328, 0.0], [-9.228, 5.328, 0.0], [0.0, 0.0, 47.145]], "sites_fractional": [["Si", 0.9955, 0.4983, 0.5809], ["Si", 0.1678, 0.8368, 0.5816], ["Si", 0.9989, 0.0011, 0.5836], ["Si", 0.1665, 0.335, 0.5804], ["Si", 0.3341, 0.6673, 0.5802], ["Si", 0.3329, 0.165, 0.5809], ["Si", 0.4983, 0.4994, 0.5796], ["Si", 0.6691, 0.8336, 0.5846], ["Si", 0.4974, 0.9994, 0.5802], ["Si", 0.6645, 0.3318, 0.579], ["Si", 0.8322, 0.6647, 0.5793], ["Si", 0.8306, 0.1649, 0.5837], ["C", 0.165, 0.667, 0.5693], ["C", 0.332, 0.9995, 0.5668], ["C", 0.1661, 0.1671, 0.569], ["C", 0.3322, 0.5004, 0.5665], ["C", 0.5021, 0.8339, 0.569], ["C", 0.4978, 0.3322, 0.5677], ["C", 0.6662, 0.6673, 0.5684], ["C", 0.8325, 0.9999, 0.5694], ["C", 0.6655, 0.1649, 0.5682], ["C", 0.8321, 0.4988, 0.5662], ["C", 0.9998, 0.8342, 0.5688], ["C", 0.9979, 0.3324, 0.5689], ["Si", 0.1662, 0.6668, 0.5281], ["Si", 0.3329, 0.9998, 0.5273], ["Si", 0.1661, 0.1665, 0.5282], ["Si", 0.3329, 0.4999, 0.5271], ["Si", 0.5011, 0.8336, 0.5282], ["Si", 0.4993, 0.3329, 0.5274], ["Si", 0.6667, 0.6675, 0.5279], ["Si", 0.833, 0.9999, 0.5289], ["Si", 0.6667, 0.1659, 0.5279], ["Si", 0.8333, 0.4998, 0.5269], ["Si", 0.0001, 0.834, 0.5281], ["Si", 0.9992, 0.3327, 0.5282], ["C", 0.1667, 0.5, 0.5146], ["C", 0.3333, 0.8333, 0.5146], ["C", 0.1667, 1.0, 0.5146], ["C", 0.3333, 0.3333, 0.5146], ["C", 0.5, 0.6667, 0.5146], ["C", 0.5, 0.1667, 0.5146], ["C", 0.6667, 0.5, 0.5146], ["C", 0.8333, 0.8333, 0.5146], ["C", 0.6667, 1.0, 0.5146], ["C", 0.8333, 0.3333, 0.5146], ["C", 0.0, 0.6667, 0.5146], ["C", 0.0, 0.1667, 0.5146], ["Si", 0.1667, 0.5, 0.4745], ["Si", 0.3333, 0.8333, 0.4745], ["Si", 0.1667, 1.0, 0.4745], ["Si", 0.3333, 0.3333, 0.4745], ["Si", 0.5, 0.6667, 0.4745], ["Si", 0.5, 0.1667, 0.4745], ["Si", 0.6667, 0.5, 0.4745], ["Si", 0.8333, 0.8333, 0.4745], ["Si", 0.6667, 1.0, 0.4745], ["Si", 0.8333, 0.3333, 0.4745], ["Si", 0.0, 0.6667, 0.4745], ["Si", 0.0, 0.1667, 0.4745], ["C", 0.1667, 0.6667, 0.4611], ["C", 0.3333, 0.0, 0.4611], ["C", 0.1667, 0.1667, 0.4611], ["C", 0.3333, 0.5, 0.4611], ["C", 0.5, 0.8333, 0.4611], ["C", 0.5, 0.3333, 0.4611], ["C", 0.6667, 0.6667, 0.4611], ["C", 0.8333, 0.0, 0.4611], ["C", 0.6667, 0.1667, 0.4611], ["C", 0.8333, 0.5, 0.4611], ["C", 0.0, 0.8333, 0.4611], ["C", 0.0, 0.3333, 0.4611], ["Si", 0.1667, 0.6667, 0.421], ["Si", 0.3333, 0.0, 0.421], ["Si", 0.1667, 0.1667, 0.421], ["Si", 0.3333, 0.5, 0.421], ["Si", 0.5, 0.8333, 0.421], ["Si", 0.5, 0.3333, 0.421], ["Si", 0.6667, 0.6667, 0.421], ["Si", 0.8333, 0.0, 0.421], ["Si", 0.6667, 0.1667, 0.421], ["Si", 0.8333, 0.5, 0.421], ["Si", 0.0, 0.8333, 0.421], ["Si", 0.0, 0.3333, 0.421], ["C", 1.0, 0.5, 0.4078], ["C", 0.1667, 0.8333, 0.4078], ["C", 0.0, 0.0, 0.4078], ["C", 0.1667, 0.3333, 0.4078], ["C", 0.3333, 0.6667, 0.4078], ["C", 0.3333, 0.1667, 0.4078], ["C", 0.5, 0.5, 0.4078], ["C", 0.6667, 0.8333, 0.4078], ["C", 0.5, 1.0, 0.4078], ["C", 0.6667, 0.3333, 0.4078], ["C", 0.8333, 0.6667, 0.4078], ["C", 0.8333, 0.1667, 0.4078], ["Si", 1.0, 0.5, 0.3676], ["Si", 0.1667, 0.8333, 0.3676], ["Si", 0.0, 0.0, 0.3676], ["Si", 0.1667, 0.3333, 0.3676], ["Si", 0.3333, 0.6667, 0.3676], ["Si", 0.3333, 0.1667, 0.3676], ["Si", 0.5, 0.5, 0.3676], ["Si", 0.6667, 0.8333, 0.3676], ["Si", 0.5, 1.0, 0.3676], ["Si", 0.6667, 0.3333, 0.3676], ["Si", 0.8333, 0.6667, 0.3676], ["Si", 0.8333, 0.1667, 0.3676], ["C", 0.1667, 0.6667, 0.3543], ["C", 0.3333, 0.0, 0.3543], ["C", 0.1667, 0.1667, 0.3543], ["C", 0.3333, 0.5, 0.3543], ["C", 0.5, 0.8333, 0.3543], ["C", 0.5, 0.3333, 0.3543], ["C", 0.6667, 0.6667, 0.3543], ["C", 0.8333, 0.0, 0.3543], ["C", 0.6667, 0.1667, 0.3543], ["C", 0.8333, 0.5, 0.3543], ["C", 0.0, 0.8333, 0.3543], ["C", 0.0, 0.3333, 0.3543], ["H", 0.1667, 0.6667, 0.3316], ["H", 0.3333, 0.0, 0.3316], ["H", 0.1667, 0.1667, 0.3316], ["H", 0.3333, 0.5, 0.3316], ["H", 0.5, 0.8333, 0.3316], ["H", 0.5, 0.3333, 0.3316], ["H", 0.6667, 0.6667, 0.3316], ["H", 0.8333, 0.0, 0.3316], ["H", 0.6667, 0.1667, 0.3316], ["H", 0.8333, 0.5, 0.3316], ["H", 0.0, 0.8333, 0.3316], ["H", 0.0, 0.3333, 0.3316], ["Si", 0.9921, 0.4957, 0.9979], ["Si", 0.1762, 0.8429, 0.9976], ["Si", 0.0007, 0.0021, 0.0006], ["Si", 0.1679, 0.3365, 0.0009], ["Si", 0.3333, 0.6664, 0.9999], ["Si", 0.3358, 0.1691, 0.0009], ["Si", 0.4979, 0.5031, 0.0004], ["Si", 0.6706, 0.8351, 0.9998], ["Si", 0.5037, 0.0044, 0.0022], ["Si", 0.6643, 0.3355, 0.0031], ["Si", 0.8353, 0.6707, 0.0003], ["Si", 0.8313, 0.169, 0.0004], ["C", 0.164, 0.6676, 0.01], ["C", 0.3354, 0.0027, 0.0144], ["C", 0.1677, 0.1687, 0.0127], ["C", 0.3329, 0.5026, 0.0146], ["C", 0.5015, 0.8337, 0.0123], ["C", 0.4982, 0.3369, 0.0138], ["C", 0.667, 0.6677, 0.0134], ["C", 0.8339, 0.0033, 0.0134], ["C", 0.6677, 0.1692, 0.0151], ["C", 0.8341, 0.5037, 0.0136], ["C", 0.006, 0.8367, 0.0127], ["C", 0.9998, 0.3353, 0.0129], ["Si", 0.1655, 0.6667, 0.0524], ["Si", 0.3329, 0.0001, 0.0539], ["Si", 0.1667, 0.1668, 0.0534], ["Si", 0.3333, 0.5007, 0.054], ["Si", 0.5004, 0.8329, 0.0533], ["Si", 0.4994, 0.334, 0.0539], ["Si", 0.6666, 0.6667, 0.0535], ["Si", 0.8333, 0.0006, 0.0535], ["Si", 0.6669, 0.1668, 0.0544], ["Si", 0.8342, 0.5012, 0.0536], ["Si", 0.0018, 0.8339, 0.0531], ["Si", 0.9999, 0.3339, 0.0533], ["C", 0.1667, 0.5, 0.0666], ["C", 0.3333, 0.8333, 0.0666], ["C", 0.1667, 1.0, 0.0666], ["C", 0.3333, 0.3333, 0.0666], ["C", 0.5, 0.6667, 0.0666], ["C", 0.5, 0.1667, 0.0666], ["C", 0.6667, 0.5, 0.0666], ["C", 0.8333, 0.8333, 0.0666], ["C", 0.6667, 1.0, 0.0666], ["C", 0.8333, 0.3333, 0.0666], ["C", 0.0, 0.6667, 0.0666], ["C", 0.0, 0.1667, 0.0666], ["Si", 0.1667, 0.5, 0.1068], ["Si", 0.3333, 0.8333, 0.1068], ["Si", 0.1667, 1.0, 0.1068], ["Si", 0.3333, 0.3333, 0.1068], ["Si", 0.5, 0.6667, 0.1068], ["Si", 0.5, 0.1667, 0.1068], ["Si", 0.6667, 0.5, 0.1068], ["Si", 0.8333, 0.8333, 0.1068], ["Si", 0.6667, 1.0, 0.1068], ["Si", 0.8333, 0.3333, 0.1068], ["Si", 0.0, 0.6667, 0.1068], ["Si", 0.0, 0.1667, 0.1068], ["C", 0.1667, 0.6667, 0.1202], ["C", 0.3333, 0.0, 0.1202], ["C", 0.1667, 0.1667, 0.1202], ["C", 0.3333, 0.5, 0.1202], ["C", 0.5, 0.8333, 0.1202], ["C", 0.5, 0.3333, 0.1202], ["C", 0.6667, 0.6667, 0.1202], ["C", 0.8333, 0.0, 0.1202], ["C", 0.6667, 0.1667, 0.1202], ["C", 0.8333, 0.5, 0.1202], ["C", 0.0, 0.8333, 0.1202], ["C", 0.0, 0.3333, 0.1202], ["Si", 0.1667, 0.6667, 0.1602], ["Si", 0.3333, 0.0, 0.1602], ["Si", 0.1667, 0.1667, 0.1602], ["Si", 0.3333, 0.5, 0.1602], ["Si", 0.5, 0.8333, 0.1602], ["Si", 0.5, 0.3333, 0.1602], ["Si", 0.6667, 0.6667, 0.1602], ["Si", 0.8333, 0.0, 0.1602], ["Si", 0.6667, 0.1667, 0.1602], ["Si", 0.8333, 0.5, 0.1602], ["Si", 0.0, 0.8333, 0.1602], ["Si", 0.0, 0.3333, 0.1602], ["C", 1.0, 0.5, 0.1735], ["C", 0.1667, 0.8333, 0.1735], ["C", 0.0, 0.0, 0.1735], ["C", 0.1667, 0.3333, 0.1735], ["C", 0.3333, 0.6667, 0.1735], ["C", 0.3333, 0.1667, 0.1735], ["C", 0.5, 0.5, 0.1735], ["C", 0.6667, 0.8333, 0.1735], ["C", 0.5, 1.0, 0.1735], ["C", 0.6667, 0.3333, 0.1735], ["C", 0.8333, 0.6667, 0.1735], ["C", 0.8333, 0.1667, 0.1735], ["Si", 1.0, 0.5, 0.2136], ["Si", 0.1667, 0.8333, 0.2136], ["Si", 0.0, 0.0, 0.2136], ["Si", 0.1667, 0.3333, 0.2136], ["Si", 0.3333, 0.6667, 0.2136], ["Si", 0.3333, 0.1667, 0.2136], ["Si", 0.5, 0.5, 0.2136], ["Si", 0.6667, 0.8333, 0.2136], ["Si", 0.5, 1.0, 0.2136], ["Si", 0.6667, 0.3333, 0.2136], ["Si", 0.8333, 0.6667, 0.2136], ["Si", 0.8333, 0.1667, 0.2136], ["C", 0.1667, 0.6667, 0.227], ["C", 0.3333, 0.0, 0.227], ["C", 0.1667, 0.1667, 0.227], ["C", 0.3333, 0.5, 0.227], ["C", 0.5, 0.8333, 0.227], ["C", 0.5, 0.3333, 0.227], ["C", 0.6667, 0.6667, 0.227], ["C", 0.8333, 0.0, 0.227], ["C", 0.6667, 0.1667, 0.227], ["C", 0.8333, 0.5, 0.227], ["C", 0.0, 0.8333, 0.227], ["C", 0.0, 0.3333, 0.227], ["H", 0.1667, 0.6667, 0.2497], ["H", 0.3333, 0.0, 0.2497], ["H", 0.1667, 0.1667, 0.2497], ["H", 0.3333, 0.5, 0.2497], ["H", 0.5, 0.8333, 0.2497], ["H", 0.5, 0.3333, 0.2497], ["H", 0.6667, 0.6667, 0.2497], ["H", 0.8333, 0.0, 0.2497], ["H", 0.6667, 0.1667, 0.2497], ["H", 0.8333, 0.5, 0.2497], ["H", 0.0, 0.8333, 0.2497], ["H", 0.0, 0.3333, 0.2497], ["O", 0.4684, 0.8137, 0.6966], ["O", 0.8514, 0.5093, 0.8679], ["La", 0.8306, 0.3777, 0.7803], ["Si", 0.1795, 0.2392, 0.7288], ["O", 0.3459, 0.9238, 0.7441], ["Si", 0.2288, 0.7514, 0.8307], ["O", 0.3457, 0.1586, 0.966], ["O", 0.4324, 0.0668, 0.9198], ["O", 0.2063, 0.5888, 0.837], ["O", 0.2003, 0.3638, 0.7509], ["O", 0.8261, 0.992, 0.6693], ["Si", 0.9197, 0.9869, 0.748], ["O", 0.0065, 0.1229, 0.7257], ["O", 0.676, 0.3491, 0.6137], ["O", 0.7282, 0.6491, 0.691], ["O", 0.4737, 0.5026, 0.9658], ["O", 0.0024, 0.0003, 0.6178], ["O", 0.3425, 0.5104, 0.6598], ["O", 0.4901, 0.3306, 0.9122], ["Si", 0.1687, 0.4386, 0.778], ["O", 0.7345, 0.3429, 0.8235], ["O", 0.8466, 0.0057, 0.8819], ["O", 0.9512, 0.4627, 0.9631], ["O", 0.3382, 0.6503, 0.6151], ["O", 0.3551, 0.8505, 0.8548], ["La", 0.9741, 0.243, 0.6585], ["O", 0.4851, 0.7146, 0.833], ["Si", 0.0546, 0.5306, 0.7055], ["Si", 0.5666, 0.2375, 0.9074], ["Si", 0.9197, 0.1356, 0.7988], ["O", 0.3318, 0.4348, 0.8517], ["O", 0.07, 0.7301, 0.838], ["O", 0.6857, 0.3877, 0.7097], ["La", 0.8722, 0.8332, 0.6529], ["O", 0.787, 0.4897, 0.6595], ["O", 0.2233, 0.3062, 0.6957], ["O", 0.3045, 0.4998, 0.9193], ["Si", 0.372, 0.0333, 0.9524], ["Si", 0.3361, 0.5524, 0.8305], ["O", 0.3311, 0.6462, 0.9648], ["O", 0.0276, 0.6611, 0.7127], ["O", 0.7295, 0.1869, 0.6844], ["Si", 0.5043, 0.8365, 0.8568], ["O", 0.7274, 0.2811, 0.9216], ["La", 0.5977, 0.9507, 0.6591], ["La", 0.2869, 0.2991, 0.8907], ["O", 0.7456, 0.9078, 0.7477], ["O", 0.4757, 0.495, 0.6143], ["Si", 0.3284, 0.4969, 0.9524], ["O", 0.9555, 0.8601, 0.741], ["Si", 0.9803, 0.6801, 0.8685], ["Si", 0.8422, 0.8397, 0.9528], ["Si", 0.8138, 0.087, 0.8569], ["O", 0.2206, 0.5829, 0.7161], ["Si", 0.9436, 0.932, 0.8912], ["Si", 0.3383, 0.506, 0.6263], ["La", 0.4125, 0.0871, 0.7126], ["O", 0.696, 0.8369, 0.9653], ["Si", 0.7606, 0.3405, 0.8566], ["O", 0.6518, 0.177, 0.7393], ["La", 0.7052, 0.6679, 0.7424], ["O", 0.3613, 0.0079, 0.6629], ["O", 0.2792, 0.1703, 0.7346], ["O", 0.983, 0.9846, 0.9662], ["O", 0.1899, 0.8616, 0.6166], ["O", 0.8246, 0.5816, 0.767], ["O", 0.8569, 0.8446, 0.9198], ["O", 0.2214, 0.8772, 0.962], ["O", 0.6681, 0.3315, 0.9688], ["O", 0.4986, 0.0123, 0.9675], ["O", 0.9223, 0.7952, 0.8718], ["La", 0.0998, 0.759, 0.7589], ["O", 0.5003, 0.7889, 0.889], ["O", 0.8291, 0.6416, 0.6147], ["O", 0.3396, 0.1479, 0.6156], ["O", 0.6052, 0.2446, 0.8739], ["O", 0.8274, 0.1695, 0.6179], ["O", 0.6442, 0.9876, 0.8474], ["O", 0.4997, 0.3926, 0.6771], ["O", 0.0331, 0.3093, 0.796], ["O", 0.9189, 0.0918, 0.8315], ["O", 0.0928, 0.6969, 0.8933], ["O", 0.4572, 0.715, 0.7504], ["O", 0.0978, 0.5384, 0.7715], ["Si", 0.3954, 0.6792, 0.7187], ["Si", 0.6766, 0.4836, 0.6839], ["O", 0.036, 0.4621, 0.6743], ["O", 0.6729, 0.8284, 0.6191], ["O", 0.2863, 0.8187, 0.7999], ["O", 0.4767, 0.9969, 0.6154], ["Si", 0.3813, 0.4398, 0.6862], ["La", 0.296, 0.7318, 0.9106], ["La", 0.531, 0.9292, 0.7723], ["O", 0.3153, 0.5053, 0.797], ["O", 0.847, 0.2503, 0.8636], ["O", 0.9234, 0.3801, 0.7236], ["O", 0.9658, 0.4936, 0.616], ["O", 0.4518, 0.5598, 0.7106], ["Si", 0.7961, 0.3168, 0.9529], ["O", 0.1072, 0.0606, 0.8949], ["O", 0.1877, 0.3541, 0.9663], ["O", 0.8174, 0.185, 0.9658], ["Si", 0.8174, 0.4888, 0.6266], ["Si", 0.7546, 0.2766, 0.7135], ["Si", 0.336, 0.0052, 0.6299], ["O", 0.7672, 0.1152, 0.7887], ["O", 0.8386, 0.6941, 0.9658], ["O", 0.1858, 0.3608, 0.6159], ["O", 0.9812, 0.0515, 0.7797]]}, "structure_after_r2scan": {"lattice_angstrom": [[9.228, 5.328, 0.0], [-9.228, 5.328, 0.0], [0.0, 0.0, 47.145]], "sites_fractional": [["Si", 0.9961, 0.4974, 0.5807], ["Si", 0.1682, 0.8357, 0.5816], ["Si", 0.9989, 0.9998, 0.5838], ["Si", 0.167, 0.334, 0.5805], ["Si", 0.334, 0.6662, 0.5803], ["Si", 0.3331, 0.1638, 0.5811], ["Si", 0.4987, 0.4985, 0.5796], ["Si", 0.6687, 0.8323, 0.5843], ["Si", 0.4978, 0.9984, 0.5799], ["Si", 0.6645, 0.3305, 0.579], ["Si", 0.8321, 0.6631, 0.5794], ["Si", 0.8309, 0.1633, 0.5836], ["C", 0.1654, 0.6662, 0.5691], ["C", 0.3323, 0.9988, 0.5666], ["C", 0.1665, 0.1662, 0.5691], ["C", 0.3324, 0.4996, 0.5665], ["C", 0.5016, 0.8327, 0.5687], ["C", 0.4979, 0.3313, 0.5676], ["C", 0.6665, 0.666, 0.5683], ["C", 0.8328, 0.9986, 0.5692], ["C", 0.6657, 0.1641, 0.568], ["C", 0.8322, 0.4978, 0.5661], ["C", 0.9998, 0.8328, 0.5689], ["C", 0.9986, 0.3316, 0.5688], ["Si", 0.1663, 0.6667, 0.5282], ["Si", 0.3329, 0.9997, 0.5274], ["Si", 0.1662, 0.1663, 0.5284], ["Si", 0.3329, 0.4998, 0.5272], ["Si", 0.501, 0.8334, 0.5283], ["Si", 0.4992, 0.3326, 0.5276], ["Si", 0.6668, 0.6673, 0.528], ["Si", 0.8331, 0.9996, 0.529], ["Si", 0.6668, 0.1658, 0.5279], ["Si", 0.8333, 0.4996, 0.527], ["Si", 0.0001, 0.8337, 0.5283], ["Si", 0.9994, 0.3324, 0.5283], ["C", 0.1667, 0.5, 0.5146], ["C", 0.3333, 0.8333, 0.5146], ["C", 0.1667, 1.0, 0.5146], ["C", 0.3333, 0.3333, 0.5146], ["C", 0.5, 0.6667, 0.5146], ["C", 0.5, 0.1667, 0.5146], ["C", 0.6667, 0.5, 0.5146], ["C", 0.8333, 0.8333, 0.5146], ["C", 0.6667, 1.0, 0.5146], ["C", 0.8333, 0.3333, 0.5146], ["C", 0.0, 0.6667, 0.5146], ["C", 0.0, 0.1667, 0.5146], ["Si", 0.1667, 0.5, 0.4745], ["Si", 0.3333, 0.8333, 0.4745], ["Si", 0.1667, 1.0, 0.4745], ["Si", 0.3333, 0.3333, 0.4745], ["Si", 0.5, 0.6667, 0.4745], ["Si", 0.5, 0.1667, 0.4745], ["Si", 0.6667, 0.5, 0.4745], ["Si", 0.8333, 0.8333, 0.4745], ["Si", 0.6667, 1.0, 0.4745], ["Si", 0.8333, 0.3333, 0.4745], ["Si", 0.0, 0.6667, 0.4745], ["Si", 0.0, 0.1667, 0.4745], ["C", 0.1667, 0.6667, 0.4611], ["C", 0.3333, 0.0, 0.4611], ["C", 0.1667, 0.1667, 0.4611], ["C", 0.3333, 0.5, 0.4611], ["C", 0.5, 0.8333, 0.4611], ["C", 0.5, 0.3333, 0.4611], ["C", 0.6667, 0.6667, 0.4611], ["C", 0.8333, 0.0, 0.4611], ["C", 0.6667, 0.1667, 0.4611], ["C", 0.8333, 0.5, 0.4611], ["C", 0.0, 0.8333, 0.4611], ["C", 0.0, 0.3333, 0.4611], ["Si", 0.1667, 0.6667, 0.421], ["Si", 0.3333, 0.0, 0.421], ["Si", 0.1667, 0.1667, 0.421], ["Si", 0.3333, 0.5, 0.421], ["Si", 0.5, 0.8333, 0.421], ["Si", 0.5, 0.3333, 0.421], ["Si", 0.6667, 0.6667, 0.421], ["Si", 0.8333, 0.0, 0.421], ["Si", 0.6667, 0.1667, 0.421], ["Si", 0.8333, 0.5, 0.421], ["Si", 0.0, 0.8333, 0.421], ["Si", 0.0, 0.3333, 0.421], ["C", 1.0, 0.5, 0.4078], ["C", 0.1667, 0.8333, 0.4078], ["C", 0.0, 0.0, 0.4078], ["C", 0.1667, 0.3333, 0.4078], ["C", 0.3333, 0.6667, 0.4078], ["C", 0.3333, 0.1667, 0.4078], ["C", 0.5, 0.5, 0.4078], ["C", 0.6667, 0.8333, 0.4078], ["C", 0.5, 1.0, 0.4078], ["C", 0.6667, 0.3333, 0.4078], ["C", 0.8333, 0.6667, 0.4078], ["C", 0.8333, 0.1667, 0.4078], ["Si", 1.0, 0.5, 0.3676], ["Si", 0.1667, 0.8333, 0.3676], ["Si", 0.0, 0.0, 0.3676], ["Si", 0.1667, 0.3333, 0.3676], ["Si", 0.3333, 0.6667, 0.3676], ["Si", 0.3333, 0.1667, 0.3676], ["Si", 0.5, 0.5, 0.3676], ["Si", 0.6667, 0.8333, 0.3676], ["Si", 0.5, 1.0, 0.3676], ["Si", 0.6667, 0.3333, 0.3676], ["Si", 0.8333, 0.6667, 0.3676], ["Si", 0.8333, 0.1667, 0.3676], ["C", 0.1667, 0.6667, 0.3543], ["C", 0.3333, 0.0, 0.3543], ["C", 0.1667, 0.1667, 0.3543], ["C", 0.3333, 0.5, 0.3543], ["C", 0.5, 0.8333, 0.3543], ["C", 0.5, 0.3333, 0.3543], ["C", 0.6667, 0.6667, 0.3543], ["C", 0.8333, 0.0, 0.3543], ["C", 0.6667, 0.1667, 0.3543], ["C", 0.8333, 0.5, 0.3543], ["C", 0.0, 0.8333, 0.3543], ["C", 0.0, 0.3333, 0.3543], ["H", 0.1667, 0.6667, 0.3316], ["H", 0.3333, 0.0, 0.3316], ["H", 0.1667, 0.1667, 0.3316], ["H", 0.3333, 0.5, 0.3316], ["H", 0.5, 0.8333, 0.3316], ["H", 0.5, 0.3333, 0.3316], ["H", 0.6667, 0.6667, 0.3316], ["H", 0.8333, 0.0, 0.3316], ["H", 0.6667, 0.1667, 0.3316], ["H", 0.8333, 0.5, 0.3316], ["H", 0.0, 0.8333, 0.3316], ["H", 0.0, 0.3333, 0.3316], ["Si", 0.9915, 0.4941, 0.9977], ["Si", 0.1753, 0.8411, 0.9976], ["Si", 0.9997, 0.0003, 0.0003], ["Si", 0.1675, 0.3351, 0.0007], ["Si", 0.3329, 0.6647, 0.9995], ["Si", 0.3354, 0.1673, 0.0005], ["Si", 0.4976, 0.5013, 0.0004], ["Si", 0.6703, 0.8337, 0.9995], ["Si", 0.503, 0.003, 0.002], ["Si", 0.6642, 0.3342, 0.0027], ["Si", 0.8347, 0.6692, 0.0003], ["Si", 0.8309, 0.1678, 0.0004], ["C", 0.1639, 0.6661, 0.0098], ["C", 0.3348, 0.0013, 0.0144], ["C", 0.1673, 0.1672, 0.0125], ["C", 0.3326, 0.5015, 0.0146], ["C", 0.5011, 0.8325, 0.0121], ["C", 0.498, 0.3353, 0.0136], ["C", 0.6663, 0.6663, 0.0134], ["C", 0.8334, 0.0022, 0.0133], ["C", 0.667, 0.1678, 0.0151], ["C", 0.8337, 0.5026, 0.0135], ["C", 0.0054, 0.8354, 0.0128], ["C", 0.9998, 0.3339, 0.0129], ["Si", 0.1653, 0.6662, 0.0522], ["Si", 0.3329, 0.9999, 0.0538], ["Si", 0.1666, 0.1664, 0.0532], ["Si", 0.3333, 0.5005, 0.0538], ["Si", 0.5004, 0.8326, 0.053], ["Si", 0.4994, 0.3337, 0.0536], ["Si", 0.6663, 0.6663, 0.0533], ["Si", 0.8331, 0.0005, 0.0533], ["Si", 0.6667, 0.1665, 0.0542], ["Si", 0.834, 0.501, 0.0534], ["Si", 0.0018, 0.8337, 0.053], ["Si", 0.9999, 0.3337, 0.0531], ["C", 0.1667, 0.5, 0.0666], ["C", 0.3333, 0.8333, 0.0666], ["C", 0.1667, 1.0, 0.0666], ["C", 0.3333, 0.3333, 0.0666], ["C", 0.5, 0.6667, 0.0666], ["C", 0.5, 0.1667, 0.0666], ["C", 0.6667, 0.5, 0.0666], ["C", 0.8333, 0.8333, 0.0666], ["C", 0.6667, 1.0, 0.0666], ["C", 0.8333, 0.3333, 0.0666], ["C", 0.0, 0.6667, 0.0666], ["C", 0.0, 0.1667, 0.0666], ["Si", 0.1667, 0.5, 0.1068], ["Si", 0.3333, 0.8333, 0.1068], ["Si", 0.1667, 1.0, 0.1068], ["Si", 0.3333, 0.3333, 0.1068], ["Si", 0.5, 0.6667, 0.1068], ["Si", 0.5, 0.1667, 0.1068], ["Si", 0.6667, 0.5, 0.1068], ["Si", 0.8333, 0.8333, 0.1068], ["Si", 0.6667, 1.0, 0.1068], ["Si", 0.8333, 0.3333, 0.1068], ["Si", 0.0, 0.6667, 0.1068], ["Si", 0.0, 0.1667, 0.1068], ["C", 0.1667, 0.6667, 0.1202], ["C", 0.3333, 0.0, 0.1202], ["C", 0.1667, 0.1667, 0.1202], ["C", 0.3333, 0.5, 0.1202], ["C", 0.5, 0.8333, 0.1202], ["C", 0.5, 0.3333, 0.1202], ["C", 0.6667, 0.6667, 0.1202], ["C", 0.8333, 0.0, 0.1202], ["C", 0.6667, 0.1667, 0.1202], ["C", 0.8333, 0.5, 0.1202], ["C", 0.0, 0.8333, 0.1202], ["C", 0.0, 0.3333, 0.1202], ["Si", 0.1667, 0.6667, 0.1602], ["Si", 0.3333, 0.0, 0.1602], ["Si", 0.1667, 0.1667, 0.1602], ["Si", 0.3333, 0.5, 0.1602], ["Si", 0.5, 0.8333, 0.1602], ["Si", 0.5, 0.3333, 0.1602], ["Si", 0.6667, 0.6667, 0.1602], ["Si", 0.8333, 0.0, 0.1602], ["Si", 0.6667, 0.1667, 0.1602], ["Si", 0.8333, 0.5, 0.1602], ["Si", 0.0, 0.8333, 0.1602], ["Si", 0.0, 0.3333, 0.1602], ["C", 1.0, 0.5, 0.1735], ["C", 0.1667, 0.8333, 0.1735], ["C", 0.0, 0.0, 0.1735], ["C", 0.1667, 0.3333, 0.1735], ["C", 0.3333, 0.6667, 0.1735], ["C", 0.3333, 0.1667, 0.1735], ["C", 0.5, 0.5, 0.1735], ["C", 0.6667, 0.8333, 0.1735], ["C", 0.5, 1.0, 0.1735], ["C", 0.6667, 0.3333, 0.1735], ["C", 0.8333, 0.6667, 0.1735], ["C", 0.8333, 0.1667, 0.1735], ["Si", 1.0, 0.5, 0.2136], ["Si", 0.1667, 0.8333, 0.2136], ["Si", 0.0, 0.0, 0.2136], ["Si", 0.1667, 0.3333, 0.2136], ["Si", 0.3333, 0.6667, 0.2136], ["Si", 0.3333, 0.1667, 0.2136], ["Si", 0.5, 0.5, 0.2136], ["Si", 0.6667, 0.8333, 0.2136], ["Si", 0.5, 1.0, 0.2136], ["Si", 0.6667, 0.3333, 0.2136], ["Si", 0.8333, 0.6667, 0.2136], ["Si", 0.8333, 0.1667, 0.2136], ["C", 0.1667, 0.6667, 0.227], ["C", 0.3333, 0.0, 0.227], ["C", 0.1667, 0.1667, 0.227], ["C", 0.3333, 0.5, 0.227], ["C", 0.5, 0.8333, 0.227], ["C", 0.5, 0.3333, 0.227], ["C", 0.6667, 0.6667, 0.227], ["C", 0.8333, 0.0, 0.227], ["C", 0.6667, 0.1667, 0.227], ["C", 0.8333, 0.5, 0.227], ["C", 0.0, 0.8333, 0.227], ["C", 0.0, 0.3333, 0.227], ["H", 0.1667, 0.6667, 0.2497], ["H", 0.3333, 0.0, 0.2497], ["H", 0.1667, 0.1667, 0.2497], ["H", 0.3333, 0.5, 0.2497], ["H", 0.5, 0.8333, 0.2497], ["H", 0.5, 0.3333, 0.2497], ["H", 0.6667, 0.6667, 0.2497], ["H", 0.8333, 0.0, 0.2497], ["H", 0.6667, 0.1667, 0.2497], ["H", 0.8333, 0.5, 0.2497], ["H", 0.0, 0.8333, 0.2497], ["H", 0.0, 0.3333, 0.2497], ["O", 0.4783, 0.798, 0.6943], ["O", 0.8556, 0.4914, 0.8672], ["La", 0.8352, 0.3684, 0.7794], ["Si", 0.1808, 0.2304, 0.7269], ["O", 0.3547, 0.9192, 0.7413], ["Si", 0.2292, 0.7378, 0.8287], ["O", 0.346, 0.1552, 0.9657], ["O", 0.432, 0.0586, 0.9194], ["O", 0.2064, 0.5745, 0.8339], ["O", 0.1986, 0.3549, 0.7484], ["O", 0.8288, 0.9848, 0.6687], ["Si", 0.9233, 0.9773, 0.746], ["O", 0.0092, 0.1112, 0.7232], ["O", 0.6767, 0.3473, 0.6136], ["O", 0.7288, 0.6409, 0.6906], ["O", 0.4731, 0.4986, 0.9658], ["O", 0.0025, 0.9982, 0.6179], ["O", 0.3499, 0.5094, 0.6599], ["O", 0.4907, 0.3206, 0.9102], ["Si", 0.1713, 0.4286, 0.7761], ["O", 0.7366, 0.3265, 0.8226], ["O", 0.843, 0.9828, 0.8792], ["O", 0.9507, 0.4604, 0.9631], ["O", 0.3373, 0.6481, 0.6152], ["O", 0.357, 0.8346, 0.8528], ["La", 0.9782, 0.2349, 0.6578], ["O", 0.486, 0.6964, 0.8315], ["Si", 0.062, 0.524, 0.7031], ["Si", 0.5678, 0.2278, 0.9063], ["Si", 0.9262, 0.1268, 0.797], ["O", 0.3265, 0.4164, 0.8493], ["O", 0.0718, 0.7158, 0.8375], ["O", 0.6884, 0.3799, 0.709], ["La", 0.8748, 0.8263, 0.6531], ["O", 0.7921, 0.484, 0.6594], ["O", 0.2249, 0.2945, 0.6934], ["O", 0.3074, 0.4932, 0.9188], ["Si", 0.3704, 0.0288, 0.9521], ["Si", 0.3355, 0.5367, 0.8282], ["O", 0.3316, 0.6424, 0.9643], ["O", 0.0332, 0.6532, 0.7101], ["O", 0.7321, 0.1815, 0.6829], ["Si", 0.5062, 0.8212, 0.8546], ["O", 0.7278, 0.2755, 0.9213], ["La", 0.6007, 0.9456, 0.6577], ["La", 0.2848, 0.2888, 0.8893], ["O", 0.7494, 0.8989, 0.7463], ["O", 0.4764, 0.4945, 0.6142], ["Si", 0.3285, 0.4926, 0.9521], ["O", 0.9588, 0.8501, 0.7394], ["Si", 0.9838, 0.6625, 0.868], ["Si", 0.8418, 0.8362, 0.9524], ["Si", 0.8144, 0.0685, 0.8544], ["O", 0.2269, 0.5767, 0.7143], ["Si", 0.9433, 0.916, 0.89], ["Si", 0.3395, 0.5052, 0.6265], ["La", 0.4215, 0.0912, 0.7113], ["O", 0.6959, 0.834, 0.965], ["Si", 0.7637, 0.3233, 0.8557], ["O", 0.661, 0.1721, 0.7382], ["La", 0.7082, 0.6566, 0.7427], ["O", 0.3643, 0.0043, 0.6626], ["O", 0.2848, 0.1674, 0.7335], ["O", 0.9816, 0.9813, 0.966], ["O", 0.1919, 0.8597, 0.6165], ["O", 0.8321, 0.5721, 0.7656], ["O", 0.8587, 0.8391, 0.9195], ["O", 0.2202, 0.8745, 0.9622], ["O", 0.6689, 0.3297, 0.9685], ["O", 0.4974, 0.0104, 0.9675], ["O", 0.9232, 0.7752, 0.8722], ["La", 0.1094, 0.7519, 0.7561], ["O", 0.5067, 0.7798, 0.8871], ["O", 0.8286, 0.6379, 0.6147], ["O", 0.3402, 0.1455, 0.6158], ["O", 0.6084, 0.2275, 0.8732], ["O", 0.8272, 0.1654, 0.6176], ["O", 0.6456, 0.971, 0.8442], ["O", 0.5031, 0.3834, 0.6758], ["O", 0.0391, 0.3005, 0.7949], ["O", 0.9226, 0.0772, 0.8294], ["O", 0.0971, 0.6797, 0.8926], ["O", 0.4608, 0.7077, 0.7491], ["O", 0.101, 0.5289, 0.7699], ["Si", 0.4017, 0.6686, 0.7172], ["Si", 0.6793, 0.4764, 0.6834], ["O", 0.0463, 0.4574, 0.6718], ["O", 0.6701, 0.8257, 0.6187], ["O", 0.2855, 0.8088, 0.7982], ["O", 0.4779, 0.9954, 0.615], ["Si", 0.3844, 0.4302, 0.6852], ["La", 0.3066, 0.7307, 0.9096], ["La", 0.5391, 0.9254, 0.7697], ["O", 0.3193, 0.4915, 0.7947], ["O", 0.8481, 0.2309, 0.8625], ["O", 0.9312, 0.3728, 0.7208], ["O", 0.9673, 0.4929, 0.6155], ["O", 0.4526, 0.5431, 0.7109], ["Si", 0.7966, 0.3145, 0.9526], ["O", 0.1064, 0.0472, 0.8932], ["O", 0.1868, 0.3525, 0.9662], ["O", 0.8167, 0.1828, 0.9659], ["Si", 0.819, 0.4853, 0.6265], ["Si", 0.7612, 0.271, 0.7121], ["Si", 0.3378, 0.0029, 0.6297], ["O", 0.7733, 0.1071, 0.7873], ["O", 0.8384, 0.6917, 0.9659], ["O", 0.1875, 0.3596, 0.616], ["O", 0.988, 0.0455, 0.7773]]}, "definitions": "The barrier for holes is the channel's valence edge less the insulator's, and that for electrons is the insulator's conduction edge less the channel's. By our own rule, the glass's valence edge passes over one filled level for every 20 anions, which in oxides usually puts it 0.2 to 0.7 eV under the highest, and with nitrogen can put it further. Its conduction edge passes over up to as many empty levels that are spread over fewer than ten atoms.", "run_times": ["r²SCAN and HSE06 on the channel's crystal (8 atoms): 8 s on 16 vCPUs (Intel Xeon).", "melt, quench and vibrations of the glass with PET-MAD, 6 runs (114 atoms): 1,766 to 1,977 s each on 4 vCPUs (AMD EPYC).", "r²SCAN relaxation of the glass in the DFT code, 6 runs (114 atoms): 134 to 541 s each on 16 vCPUs (AMD EPYC, Intel Xeon).", "levels of the glass in the DFT code, once with HSE06 and twice with dielectric-dependent PBE0, 6 runs (114 atoms): 305 to 503 s each on 16 vCPUs (AMD EPYC, Intel Xeon).", "melt and quench of the insulator on the channel with PET-MAD, 10 runs (277 atoms): 1,100 to 1,581 s each on 16 vCPUs (AMD EPYC).", "r²SCAN relaxation of the stack in the DFT code, 10 runs (373 atoms): 198 to 495 s each on 16 vCPUs (AMD EPYC, Intel Xeon)."]}